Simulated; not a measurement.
{"series": "Ta in the voids of amorphous mononitrides", "what_changes": "the metal", "about": "These values are gathered from the members' own records, and the series may have further members that aren't given here. A pair of members is compared in the methods that have both. The methods disagree on it if two put it in opposite orders, each by more than any stated margin, and it's otherwise too close to tell if one is within that margin. Signs are counted likewise. A percentage is null where the mean size is within the margin. Agreement between methods doesn't show that they're right.", "quantities": [{"quantity": "the mean solution energy of an extra atom that was put into a void, against its element, in eV", "methods_and_checks": ["Plane-wave PAW DFT, on paths that a learned potential proposed, in cells of 100 to 120 atoms that learned potentials quenched. The other methods are single points on them, and PBEsol's and RPBE's are scaled to their own volumes. This missed its check. It rests on three loose measurements of Cu's activation energy, with a mark of 25% on average. The last probably includes the energy of solution, and our mean top over the element is 58% under it. We found no value that we could use for amorphous Ta–N, Ta–Si–N, Ti–Si–N, W–N or a carbide. In 32 scored cases in metallic glasses the same barrier was on average 53% off, and too low in all. So these single hops' barriers and rates shouldn't be taken for those of long-range diffusion. No solution energy was checked. Sites differ, so in nitrides and carbides a case's mean solution energy has a standard error of about 0.24 eV (34% of its typical size), and its mean barrier one of 0.23 eV (18%). In other hosts those are 0.16 eV (26%) and 0.18 eV (16%)."], "members": [{"member": "amorphous TiN", "note": "Its record has doubts on 1 of 4 places.", "PBEsol": -0.34, "RPBE": 0.23}, {"member": "amorphous VN"}, {"member": "amorphous NbN", "note": "In 1 of 6 places it took a host atom's site. Its record has doubts on 3 of 6 places.", "r²SCAN": -0.05, "PBEsol": -0.36, "RPBE": 0.2}, {"member": "amorphous MoN"}, {"member": "amorphous TaN", "note": "Its record has doubts on 1 of 6 places.", "r²SCAN": 0.27, "PBEsol": -0.21, "RPBE": 0.49}, {"member": "amorphous WN", "note": "In 1 of 6 places it took a host atom's site.", "r²SCAN": -1.48, "PBEsol": -1.91, "RPBE": -1.2}]}, {"quantity": "the mean barrier of the lowest single hop that was found from where it came to rest, in eV", "methods_and_checks": ["Plane-wave PAW DFT, on paths that a learned potential proposed, in cells of 100 to 120 atoms that learned potentials quenched. The other methods are single points on them, and PBEsol's and RPBE's are scaled to their own volumes. This missed its check. It rests on three loose measurements of Cu's activation energy, with a mark of 25% on average. The last probably includes the energy of solution, and our mean top over the element is 58% under it. We found no value that we could use for amorphous Ta–N, Ta–Si–N, Ti–Si–N, W–N or a carbide. In 32 scored cases in metallic glasses the same barrier was on average 53% off, and too low in all. So these single hops' barriers and rates shouldn't be taken for those of long-range diffusion. No solution energy was checked. Sites differ, so in nitrides and carbides a case's mean solution energy has a standard error of about 0.24 eV (34% of its typical size), and its mean barrier one of 0.23 eV (18%). In other hosts those are 0.16 eV (26%) and 0.18 eV (16%)."], "members": [{"member": "amorphous TiN", "note": "Its record has doubts on 1 of 4 places.", "PBEsol": 1.96, "RPBE": 1.89}, {"member": "amorphous VN"}, {"member": "amorphous NbN", "note": "In 1 of 6 places it took a host atom's site. Its record has doubts on 3 of 6 places.", "r²SCAN": 2.05, "PBEsol": 2.05, "RPBE": 1.9}, {"member": "amorphous MoN", "note": "In 2 of 6 places it took a host atom's site. Its record has doubts on 2 of 6 places.", "r²SCAN": 1.85, "PBEsol": 1.9, "RPBE": 1.72}, {"member": "amorphous TaN", "note": "Its record has doubts on 1 of 6 places.", "r²SCAN": 1.6, "PBEsol": 1.6, "RPBE": 1.43}, {"member": "amorphous WN", "note": "In 1 of 6 places it took a host atom's site.", "r²SCAN": 1.58, "PBEsol": 1.71, "RPBE": 1.5}]}, {"quantity": "the mean energy at that hop's top, against the guest's element, in eV", "methods_and_checks": ["Plane-wave PAW DFT, on paths that a learned potential proposed, in cells of 100 to 120 atoms that learned potentials quenched. The other methods are single points on them, and PBEsol's and RPBE's are scaled to their own volumes. This missed its check. It rests on three loose measurements of Cu's activation energy, with a mark of 25% on average. The last probably includes the energy of solution, and our mean top over the element is 58% under it. We found no value that we could use for amorphous Ta–N, Ta–Si–N, Ti–Si–N, W–N or a carbide. In 32 scored cases in metallic glasses the same barrier was on average 53% off, and too low in all. So these single hops' barriers and rates shouldn't be taken for those of long-range diffusion. No solution energy was checked. Sites differ, so in nitrides and carbides a case's mean solution energy has a standard error of about 0.24 eV (34% of its typical size), and its mean barrier one of 0.23 eV (18%). In other hosts those are 0.16 eV (26%) and 0.18 eV (16%)."], "members": [{"member": "amorphous TiN", "note": "Its record has doubts on 1 of 4 places.", "PBEsol": 1.62, "RPBE": 2.12}, {"member": "amorphous VN"}, {"member": "amorphous NbN", "note": "In 1 of 6 places it took a host atom's site. Its record has doubts on 3 of 6 places.", "r²SCAN": 2.0, "PBEsol": 1.69, "RPBE": 2.1}, {"member": "amorphous MoN"}, {"member": "amorphous TaN", "note": "Its record has doubts on 1 of 6 places.", "r²SCAN": 1.88, "PBEsol": 1.39, "RPBE": 1.92}, {"member": "amorphous WN", "note": "In 1 of 6 places it took a host atom's site.", "r²SCAN": 0.1, "PBEsol": -0.19, "RPBE": 0.3}]}]}